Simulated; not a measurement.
{"formula": "BaGdCl5", "space_group": "C2/c", "property": "electric field gradients and quadrupole couplings", "method": {"name": "r²SCAN+rVV10", "program": "dft", "known_error": "In our tests on 74 crystals, none a known magnet or with a U, 83 quadrupole couplings lay typically 10% from the measured ones, but small ones can be far off, and in four salts with nearly degenerate d orbitals Fe's Mössbauer splittings were mostly 1.6 to 3 times too large."}, "notes": ["The gradients are for atoms at rest. Vzz is the tensor's principal value of largest size. A coupling is the size of eQVzz/h, for the isotope's tabulated quadrupole moment Q (Stone, IAEA, INDC(NDS)-0833, 2021). A site's number counts its element's sites in the structure's order.", "Spin–orbit coupling is left out, which can move the gradients at and beside Gd. In our tests it moved some heavy elements' by next to nothing, and Bi's in Bi₂Se₃ by over half.", "The gradient at Gd is less sure than the known error says: in our tests on three metals, Gd's was 0.4 to 1.6 times the measured one.", "The gradients are those of the magnetic state, whose order, uneven filling of the orbitals or slight distortion can give a site a gradient or an asymmetry that the structure's symmetry forbids. Where it makes a site's atoms differ, the largest is given. An NQR line leaves out the hyperfine field of that order, which would split it.", "The remaining notes are on the crystal's structure and ground state.", "The gap of a halide in r²SCAN+rVV10 is typically 25 to 35% too narrow, by our tests.", "r²SCAN+rVV10 can choose the wrong magnetic order, or give one to a crystal that really has none."], "caution": "Some of these results are doubtful; see the notes after them.", "structure": {"cell": {"a": 5.503, "b": 19.169, "c": 6.802, "beta": 92.89}, "sites": [["Ba", "4e", 0, 0.1721, 0.25], ["Gd", "4e", 0, 0.4224, 0.25], ["Cl", "4e", 0, 0.8711, 0.25], ["Cl", "8f", 0.0074, 0.3108, 0.9959], ["Cl", "8f", 0.2453, 0.4678, 0.598]], "relaxed_in": "r²SCAN+rVV10", "starting_structure": "a calculated one from the Materials Project"}, "values": {"sites": {"Ba": {"Vzz_1e21_V_per_m2": 4.22, "asymmetry": 0.3, "isotope": "137Ba", "quadrupole_coupling_size_MHz": 24.1, "highest_NQR_line_MHz": 12.2}, "Gd": {"Vzz_1e21_V_per_m2": 9.01, "asymmetry": 0.88, "isotope": "155Gd", "quadrupole_coupling_size_MHz": 277, "highest_NQR_line_MHz": 155}, "Cl1": {"Vzz_1e21_V_per_m2": 6.39, "asymmetry": 0.66, "Vzz_axis": "along a", "isotope": "35Cl", "quadrupole_coupling_size_MHz": 12.6, "highest_NQR_line_MHz": 6.76}, "Cl2": {"Vzz_1e21_V_per_m2": 2.82, "asymmetry": 0.84, "Vzz_axis": "at 14° to its shortest bond (to Gd)", "isotope": "35Cl", "quadrupole_coupling_size_MHz": 5.58, "highest_NQR_line_MHz": 3.1}, "Cl3": {"Vzz_1e21_V_per_m2": -5.8, "asymmetry": 0.62, "Vzz_axis": "at 77° to its shortest bond (to Gd)", "isotope": "35Cl", "quadrupole_coupling_size_MHz": 11.5, "highest_NQR_line_MHz": 6.09}}}, "ground_state": {"method": "r²SCAN+rVV10", "program": "dft", "energy_above_hull_meV_per_atom": 0, "magnetic_order": "ferromagnetic", "kind_of_order_is_decided_in_this_method": false}, "notes_on_the_results": {"notes": ["By Löwdin's projections, Cl1's p orbital along the axis of Vzz holds 1.76 electrons, and the two across it 1.87 each on average; Cl2's p orbital along the axis of Vzz holds 1.79 electrons, and the two across it 1.84 each on average; Cl3's p orbital along the axis of Vzz holds 1.88 electrons, and the two across it 1.78 each on average. These counts move charge from anions to cations, so they compare only between sites with like neighbours, and to about 0.03 electron. In our tests an imbalance of under 0.2 electron followed the gradient poorly.", "Where the asymmetry is near 1, Vzz's sign and axis say little.", "The remaining notes are on the crystal's structure and ground state.", "The magnetic order is undecided, since the lowest states are too close to rank with confidence."]}, "run_times": {"this_property": ["r²SCAN+rVV10 single point with electric field gradients (14 atoms, 144 k-points, spin-polarised): 35 s on 16 vCPUs (AMD EPYC).", "r²SCAN+rVV10 single point (14 atoms, 144 k-points, spin-polarised): 50 s on 16 vCPUs (AMD EPYC).", "Together these used 23 vCPU-minutes."]}}